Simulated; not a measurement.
{"formula": "Cu3P4S3Br3", "space_group": "Pnma", "property": "point defect", "of": {"defect": "Cu vacancy", "site": ["Cu", "8d", 0.1843, 0.0172, 0.4688]}, "method": {"name": "HSE06 supercell at one k-point, with the atoms held where r²SCAN left them after a search in PBEsol, and corrected for its size", "program": "VASP 6.6.1, with our DFT code for the band gap and the permittivities, and pydefect 0.10.1 for the correction"}, "notes": ["The remaining notes are on the crystal's structure and ground state.", "r²SCAN binds monovalent Cu in halides too weakly against divalent Cu and the metal, by 0.3 to 0.5 eV for each Cu atom in our tests against measurement. So it makes the real CuCl, CuBr and CuI unstable, and halides with less Cu too stable.", "r²SCAN puts Cu's and Ag's filled d levels too high, so such a compound's gap is typically 0.6 to 1.1 eV too narrow, and can close."], "caution": "Some of these results are doubtful; see the notes after them.", "structure": {"cell": {"a": 18.899, "b": 9.852, "c": 6.611}, "sites": [["Cu", "4c", 0.1335, 0.25, -0.0224], ["Cu", "8d", 0.1843, 0.0172, 0.4688], ["P", "4c", 0.0232, 0.25, 0.8982], ["P", "4c", 0.3508, 0.25, 0.5622], ["P", "8d", 0.1147, 0.6345, 0.3373], ["S", "4c", 0.4415, 0.25, 0.3818], ["S", "8d", 0.0086, 0.5856, 0.2837], ["Br", "4c", 0.1566, 0.25, 0.3414], ["Br", "8d", 0.1959, 0.0488, 0.836]], "relaxed_in": "r²SCAN", "starting_structure": "a calculated one from the Materials Project"}, "values": {"host_band_gap_eV": 2.71, "stable_charges": [0, -1], "transition_levels": [{"charges": "0/-1", "above_valence_band_eV": null, "below_conduction_band_eV": null}]}, "ground_state": {"method": "r²SCAN", "program": "our DFT code", "energy_above_hull_meV_per_atom": 14, "magnetic_order": "none"}, "notes_on_the_results": {"notes": ["Charges from +3 to −1 were calculated, in a supercell of 104 atoms whose images lie 11.9 Å apart. There, at one mean-value k-point, away from Γ, VASP relaxed 14 defect structures with PBEsol, and then, with r²SCAN, the best at each charge that the defect held. A relaxation stops, often at its first step in the second functional, once it is predicted to gain under 4 meV more in the first or 8 meV in the second, and that gain is counted. One that runs out of steps may have up to 50 meV left. The size correction (after Kumagai and Oba) uses a static permittivity of 5.8 to 7.4 by axis. Of two sites it is on the one that is lowest at a charge of +1, by 0.08 eV in PBEsol. Its other charges were started only there, and on another site its levels may differ.", "VASP then ran HSE06 on three of the defect's structures and on the perfect cell, with the atoms held. Those are the states that were stable in r²SCAN or might become so, and the hybrid hasn't tested any other charge. The valence-band top is the perfect cell's highest level, moved by r²SCAN's step from its k-point to the true top, and the gap of 2.7 eV is HSE06's by our DFT code.", "A carrier is widely spread in the hybrid. In so small a cell its exchange with itself and the size correction then make its level too deep, so that isn't settled. In our tests such acceptors came out 0.15 to 0.35 eV deeper than measured.", "As the Fermi level rises through the gap, the defect's charge goes from 0 to −1. (0/−1) isn't settled, and came out 0.22 eV above the valence-band top and 2.49 eV below the conduction-band bottom. No positive state was found to be stable in the gap (though the crossing (+1/0) lies only 0.20 eV inside the valence band).", "Counting from the valence-band top, the study from r²SCAN's energies, in the same gap, has (0/−1) at 0.03 eV.", "At a charge of 0, with one unpaired electron, its nearest P (at first 2.17 Å away) moves by under 0.05 Å on average, and its 3 nearest Br (at first 2.46 to 2.51 Å away) move by under 0.05 Å on average. At a charge of −1, its nearest P (at first 2.17 Å away) moves about 0.05 Å inwards, and its 3 nearest Br (at first 2.46 to 2.51 Å away) move about 0.05 Å outwards.", "At a charge of 0 a carrier has a wide orbital, which in so small a cell gains up to 0.05 eV too much by exchange with itself, so it may be bound that much less.", "HSE06 often makes so wide a gap too narrow, by a few tenths of an eV or, in the widest, by over 2 eV, so levels may lie further from one edge or both than is given, and one just inside the true gap may be missed."], "on_the_method": {"known_error": "This sort of defect wasn't checked systematically, but donors' levels deeper than 0.1 eV were 0.3 eV from measured ones on average, and anion vacancies' 0.5 eV."}}, "run_times": {"this_property": ["Our DFT code, r²SCAN single point (52 atoms, 8 k-points): 27 s on 4 vCPUs (AMD EPYC).", "Our DFT code, HSE06 single point with band energies (52 atoms, 4 k-points, bands at 1 k-point): 3.5 min on 32 vCPUs (AMD EPYC).", "Our DFT code, r²SCAN single point with band energies (52 atoms, 30 k-points, bands at 4 k-points): 26 s on 16 vCPUs (AMD EPYC).", "Our DFT code, r²SCAN DFPT Γ-point phonons, permittivity and Born charges with their ground state (52 atoms, 12 k-points, further k-points of its own for the field's response): 5.8 min on 16 vCPUs (AMD EPYC).", "pydefect, finite-size charge corrections, 16 runs: 2 to 3 s each on 4 vCPUs, summing to 36 s.", "Its runs, timed or not, include those on the perfect crystal, and the semilocal search for the defect's structures."]}}